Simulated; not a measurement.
{"formula": "Hf2CAs", "space_group": "P6_3/mmc", "property": "plasma frequency and Fermi velocity", "method": {"name": "r²SCAN", "program": "The DFT code and BoltzTraP2 26.3.1", "known_error": "In our tests on 28 metals, its plasma frequencies missed the measured ones by 13% in the median and were mostly too high, most of all in the magnets Fe and FeSn, at 1.7 and 2.6 times the measured."}, "notes": ["BoltzTraP2 interpolated the bands from 160 irreducible k-points. The sums over the Fermi surface are at 300 K, without spin–orbit coupling. The plasma frequency is Drude's, unscreened. All electrons are taken to have one mean free path λ, which isn't calculated. Correlations that make electrons heavier are left out."], "values": {"plasma_frequency_eV": 4.5, "rms_fermi_velocity_1e5_m_per_s": 5.13, "resistivity_times_mean_free_path_1e-16_ohm_m2": 13.1, "lowest_plasma_frequency_eV": 2.51, "highest_plasma_frequency_eV": 5.22, "resistivity_times_mean_free_path_along_best_axis_1e-16_ohm_m2": 9.81, "resistivity_times_mean_free_path_along_worst_axis_1e-16_ohm_m2": 39.8}, "structure": {"cell": {"a": 3.449, "c": 12.3}, "sites": [["Hf", "4f", "1/3", "2/3", 0.6002], ["C", "2a", 0, 0, 0], ["As", "2c", "1/3", "2/3", 0.25]], "relaxed_in": "r²SCAN", "starting_structure": "a calculated one, made by putting other elements into a structure from the Materials Project or the Crystallography Open Database and relaxing it with the learned potential PET-OMat"}, "ground_state": {"method": "r²SCAN", "program": "dft", "energy_above_hull_meV_per_atom": 20, "magnetic_order": "none"}, "notes_on_the_results": {"notes": ["The plasma frequency is 5.22 eV in the ab plane and 2.51 along c, with a root mean square of 4.50. On their own k-mesh, these sums have 0.47 states per eV and atom at the Fermi level.", "The resistivity times λ is 9.81 × 10⁻¹⁶ Ω m² in the ab plane and 39.8 along c, with a harmonic mean of 13.1."]}, "run_times": {"this_property": ["r²SCAN single point with band energies, 2 runs (8 atoms, 576 k-points): 21 s (bands at 72 k-points) and 26 s (bands at 160 k-points) on 4 vCPUs (AMD EPYC).", "r²SCAN single point with band energies (8 atoms, 576 k-points, bands at 320 k-points): 16 s on 16 vCPUs (AMD EPYC).", "BoltzTraP2, band interpolation and Boltzmann transport, 2 runs (8 atoms, 6 bands): 4 s (72 irreducible k-points) and 5 s (160 irreducible k-points) on 4 vCPUs (AMD EPYC).", "Together these used 8.0 vCPU-minutes."]}}